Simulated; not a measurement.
{"formula": "SnC2O4", "space_group": "C2/c", "property": "quasiparticle band gap", "method": {"name": "G₀W₀ from r²SCAN, without phonons or spin–orbit coupling, but for the values that name the coupling", "program": "dft", "known_error": "In our tests on 25 oxides such as SnO₂, CaO and LaAlO₃, G₀W₀ from r²SCAN missed 12 measured band gaps by 0.4 eV on average, either way, and lay 0.3 above 13 edges of absorption."}, "notes": ["For the gap with spin–orbit coupling, each band edge is moved as the coupling moves it in r²SCAN.", "Excitons absorb light below this gap: by some tens of meV in a covalent semiconductor, by up to several tenths of an eV in an oxide, and by 1 to 4 eV where molecular ions or separate groups, such as NO₂⁻ or VO₄³⁻, hold them.", "The DFT code gives the quasiparticle levels, and our own scripts extrapolate them in plane waves and k-points and interpolate them onto a denser mesh of k-points.", "Coordinates of k are in the reciprocal axes of the conventional cell."], "values": {"band_gap_eV": 5.25, "gap_type": "indirect, but nearly direct", "valence_top_at": "near k = (0.75, 0.11, −0.19)", "conduction_bottom_at": "near k = (0, 0.67, 0)", "least_direct_gap_eV": 5.28, "least_direct_gap_at": "near k = (0, 0.67, 0)", "numerical_error_eV": 0.07, "quasiparticle_weight_at_valence_top": 0.8, "quasiparticle_weight_at_conduction_bottom": 0.8, "gap_between_the_same_states_in_r²SCAN_eV": 2.85, "gap_between_the_same_states_with_bare_exchange_eV": 11.0, "band_gap_with_spin_orbit_eV": 5.25, "least_direct_gap_with_spin_orbit_eV": 5.27}, "structure": {"cell": {"a": 10.261, "b": 5.421, "c": 8.166, "beta": 124.76}, "sites": [["Sn", "4e", 0, 0.1245, 0.25], ["C", "8f", 0.1975, 0.2979, 0.0327], ["O", "8f", 0.066, 0.1904, 0.9596], ["O", "8f", 0.2482, 0.4735, 0.152]], "relaxed_in": "r²SCAN+rVV10", "starting_structure": "a calculated one from the Materials Project"}, "ground_state": {"method": "r²SCAN+rVV10", "program": "dft", "energy_above_hull_meV_per_atom": 170, "band_gap_eV": 2.83, "band_gap_with_spin_orbit_eV": 2.82, "magnetic_order": "none"}, "notes_on_the_results": {"notes": ["G₀W₀ starts from r²SCAN without rVV10, whose gap on this structure is 2.84 eV.", "Other k-points, in another valley or along a flat band, lie so near an edge in energy that whether the gap is direct is too close to tell. Taken at face value, the valence band is 0.02 eV lower at the zone-boundary point k = (1, 0, 0) than at a point near k = (0.75, 0.11, −0.19), and the conduction band is 0.05 eV higher at the zone-boundary point k = (0.5, 0.5, 0) than at a point near k = (0, 0.67, 0).", "On 36 k-points, with the screening and the empty bands cut off at 100 eV, G₀W₀'s gap is an unconverged 5.12 eV. Extrapolating the mesh, from 16 and 36 points, changes that by −0.01 eV. Extrapolating the basis, by runs with harder PAW files and cutoffs of up to 260 eV on a coarser mesh, and by a remainder that is fitted to higher cutoffs in small cells, changes it by +0.14 eV. An edge lies between the mesh's points, where the correction is interpolated. The numerical error is about ±0.07 eV, mostly from the basis.", "Spin–orbit coupling changes r²SCAN's gap by under 0.02 eV."]}, "run_times": {"this_property": ["G₀W₀@r²SCAN quasiparticle energies with their ground state, 4 runs (14 atoms): from 11 s (4 k-points, 470 bands, 100 eV screening cutoff) to 33 s (4 k-points, 952 bands, 165 eV screening cutoff) on 4 vCPUs (Intel Xeon), summing to 87 s.", "G₀W₀@r²SCAN quasiparticle energies with their ground state, 2 runs (14 atoms): 11 s (36 k-points, 470 bands, 100 eV screening cutoff) and 17 s (4 k-points, 1,830 bands, 260 eV screening cutoff) on 16 vCPUs.", "r²SCAN+rVV10 single point with band energies, 2 runs (14 atoms, 60 k-points): 9 s (bands at 9 k-points) and 10 s (bands at 4 k-points) on 4 vCPUs (Intel Xeon).", "r²SCAN single point (14 atoms, 60 k-points): 7 s on 4 vCPUs (AMD EPYC).", "r²SCAN single point (14 atoms, 240 k-points): 8 s on 16 vCPUs (AMD EPYC).", "r²SCAN single point with band energies (14 atoms, 60 k-points, bands at 107 k-points): 8 s on 16 vCPUs (AMD EPYC).", "r²SCAN single point with band energies, 3 runs (14 atoms, 60 k-points): from 9 s (bands at 15 k-points) to 13 s (bands at 39 k-points) on 4 vCPUs, summing to 31 s.", "r²SCAN+SOC single point with band energies (14 atoms, 60 k-points, with a search for the band edges over many further k-points): 13 s on 16 vCPUs (Intel Xeon).", "Together these used 25 vCPU-minutes."]}}